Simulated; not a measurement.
{"formula": "Er2Be2GeO7", "space_group": "P-42_1m", "property": "infrared spectrum", "method": {"name": "r²SCAN, from the harmonic vibrations at Γ and the Born charges", "program": "our DFT code", "known_error": "In our tests of r²SCAN on 200 measured infrared and Raman lines of 41 crystals, half of the frequencies were within 1.6% and nine in ten within 7%, soft ones worst, but no intensity was compared with a measurement; none of those tests used our PAW files with 4f in the core."}, "notes": ["By symmetry, the optical modes are 10A1 + 7B1, seen in Raman spectra alone; 10B2 + 18E, seen in both Raman and infrared spectra; and 6A2, seen in neither.", "Only a few kinds of bond are examined in naming a mode's motion, so it may also stretch others.", "The lines are at their harmonic, transverse frequencies. Stability away from Γ wasn't calculated. Intensities are areas, averaged over directions and for a mole of the formula as it's written. A relative one has the largest as 100, and is null where symmetry forbids the line. Brackets give the direction of the field that is absorbed. Only the main shares of the kinetic energy are given.", "The remaining notes are on the crystal's structure and ground state.", "Er is calculated as trivalent, with its 4f electrons held in the core, so their moment and levels are left out. Its PAW file is pslibrary's, regenerated with an added f projector that was set by agreement with VASP.", "The gap in r²SCAN is usually too narrow, but the 4f levels that are left out, above all Pr's and Tb's, can really lie inside a wide gap, and make the real one narrower still."], "caution": "Some of these results are doubtful; see the notes after them.", "values": {"infrared_active_lines": 28, "strongest_line_cm-1": 780, "its_intensity_km_per_mol": 1201, "total_intensity_km_per_mol": 8587, "highest_polar_longitudinal_frequency_cm-1": 1030, "lines": [{"frequency_cm-1": 85, "symmetry": "E (⊥ c)", "relative_intensity": 3, "raman_active": true, "kinetic_energy": "Er 83%"}, {"frequency_cm-1": 87, "symmetry": "B1", "relative_intensity": null, "raman_active": true, "kinetic_energy": "Er 94%"}, {"frequency_cm-1": 100, "symmetry": "A2", "relative_intensity": null, "raman_active": false, "kinetic_energy": "Er 86%"}, {"frequency_cm-1": 104, "symmetry": "A1", "relative_intensity": null, "raman_active": true, "kinetic_energy": "Er 99%"}, {"frequency_cm-1": 122, "symmetry": "E (⊥ c)", "relative_intensity": 4, "raman_active": true, "kinetic_energy": "Er 75%"}, {"frequency_cm-1": 153, "symmetry": "A1", "relative_intensity": null, "raman_active": true, "kinetic_energy": "Er 92%"}, {"frequency_cm-1": 166, "symmetry": "E (⊥ c)", "relative_intensity": 36, "raman_active": true, "kinetic_energy": "Er 43%, O 29%, Ge 24%"}, {"frequency_cm-1": 181, "symmetry": "B1", "relative_intensity": null, "raman_active": true, "kinetic_energy": "Ge 65%, O 29%"}, {"frequency_cm-1": 185, "symmetry": "B2 (∥ c)", "relative_intensity": 9, "raman_active": true, "kinetic_energy": "Er 79%"}, {"frequency_cm-1": 200, "symmetry": "E (⊥ c)", "relative_intensity": 3, "raman_active": true, "kinetic_energy": "Ge 48%, O 27%, Er 22%"}, {"frequency_cm-1": 211, "symmetry": "B2 (∥ c)", "relative_intensity": 10, "raman_active": true, "kinetic_energy": "Er 45%, Ge 34%, O 21%"}, {"frequency_cm-1": 250, "symmetry": "E (⊥ c)", "relative_intensity": 80, "raman_active": true, "kinetic_energy": "O 76%"}, {"frequency_cm-1": 261, "symmetry": "A2", "relative_intensity": null, "raman_active": false, "kinetic_energy": "O 80%"}, {"frequency_cm-1": 268, "symmetry": "E (⊥ c)", "relative_intensity": 0, "raman_active": true, "kinetic_energy": "O 93%"}, {"frequency_cm-1": 273, "symmetry": "B1", "relative_intensity": null, "raman_active": true, "kinetic_energy": "O 94%"}, {"frequency_cm-1": 287, "symmetry": "A1", "relative_intensity": null, "raman_active": true, "kinetic_energy": "O 88%"}, {"frequency_cm-1": 304, "symmetry": "E (⊥ c)", "relative_intensity": 22, "raman_active": true, "kinetic_energy": "O 78%"}, {"frequency_cm-1": 306, "symmetry": "A2", "relative_intensity": null, "raman_active": false, "kinetic_energy": "O 96%"}, {"frequency_cm-1": 315, "symmetry": "B2 (∥ c)", "relative_intensity": 43, "raman_active": true, "kinetic_energy": "O 57%, Ge 24%"}, {"frequency_cm-1": 319, "symmetry": "A1", "relative_intensity": null, "raman_active": true, "kinetic_energy": "O 88%"}, {"frequency_cm-1": 331, "symmetry": "E (⊥ c)", "relative_intensity": 0, "raman_active": true, "kinetic_energy": "O 74%, Ge 22%"}, {"frequency_cm-1": 342, "symmetry": "B1", "relative_intensity": null, "raman_active": true, "kinetic_energy": "O 91%"}, {"frequency_cm-1": 356, "symmetry": "A1", "relative_intensity": null, "raman_active": true, "kinetic_energy": "O 94%"}, {"frequency_cm-1": 357, "symmetry": "E (⊥ c)", "relative_intensity": 25, "raman_active": true, "kinetic_energy": "O 89%"}, {"frequency_cm-1": 384, "symmetry": "B2 (∥ c)", "relative_intensity": 9, "raman_active": true, "kinetic_energy": "O 94%"}, {"frequency_cm-1": 393, "symmetry": "E (⊥ c)", "relative_intensity": 10, "raman_active": true, "kinetic_energy": "O 85%"}, {"frequency_cm-1": 446, "symmetry": "B2 (∥ c)", "relative_intensity": 0, "raman_active": true, "kinetic_energy": "O 86%"}, {"frequency_cm-1": 472, "symmetry": "A2", "relative_intensity": null, "raman_active": false, "kinetic_energy": "O 97%"}, {"frequency_cm-1": 476, "symmetry": "B1", "relative_intensity": null, "raman_active": true, "kinetic_energy": "O 91%"}, {"frequency_cm-1": 489, "symmetry": "A1", "relative_intensity": null, "raman_active": true, "kinetic_energy": "O 98%"}, {"frequency_cm-1": 489, "symmetry": "E (⊥ c)", "relative_intensity": 15, "raman_active": true, "kinetic_energy": "O 83%"}, {"frequency_cm-1": 496, "symmetry": "B2 (∥ c)", "relative_intensity": 1, "raman_active": true, "kinetic_energy": "O 92%"}, {"frequency_cm-1": 536, "symmetry": "E (⊥ c)", "relative_intensity": 0, "raman_active": true, "kinetic_energy": "O 84%"}, {"frequency_cm-1": 594, "symmetry": "E (⊥ c)", "relative_intensity": 80, "raman_active": true, "kinetic_energy": "O 59%, Be 41%"}, {"frequency_cm-1": 631, "symmetry": "B1", "relative_intensity": null, "raman_active": true, "kinetic_energy": "Be 86%", "motion": "stretches Be–O"}, {"frequency_cm-1": 635, "symmetry": "B2 (∥ c)", "relative_intensity": 2, "raman_active": true, "kinetic_energy": "O 98%"}, {"frequency_cm-1": 643, "symmetry": "A1", "relative_intensity": null, "raman_active": true, "kinetic_energy": "O 96%"}, {"frequency_cm-1": 649, "symmetry": "A2", "relative_intensity": null, "raman_active": false, "kinetic_energy": "Be 67%, O 32%"}, {"frequency_cm-1": 681, "symmetry": "E (⊥ c)", "relative_intensity": 47, "raman_active": true, "kinetic_energy": "Be 71%, O 26%", "motion": "stretches Be–O"}, {"frequency_cm-1": 759, "symmetry": "A1", "relative_intensity": null, "raman_active": true, "kinetic_energy": "Be 72%, O 28%", "motion": "stretches Be–O"}, {"frequency_cm-1": 780, "symmetry": "E (⊥ c)", "relative_intensity": 100, "raman_active": true, "kinetic_energy": "O 74%, Be 16%"}, {"frequency_cm-1": 781, "symmetry": "E (⊥ c)", "relative_intensity": 0, "raman_active": true, "kinetic_energy": "O 59%, Be 35%", "motion": "stretches Be–O"}, {"frequency_cm-1": 795, "symmetry": "B1", "relative_intensity": null, "raman_active": true, "kinetic_energy": "O 85%"}, {"frequency_cm-1": 798, "symmetry": "B2 (∥ c)", "relative_intensity": 70, "raman_active": true, "kinetic_energy": "Be 79%, O 19%", "motion": "stretches Be–O"}, {"frequency_cm-1": 843, "symmetry": "E (⊥ c)", "relative_intensity": 6, "raman_active": true, "kinetic_energy": "O 68%, Be 23%"}, {"frequency_cm-1": 846, "symmetry": "B2 (∥ c)", "relative_intensity": 6, "raman_active": true, "kinetic_energy": "O 85%"}, {"frequency_cm-1": 864, "symmetry": "A2", "relative_intensity": null, "raman_active": false, "kinetic_energy": "O 80%, Be 19%"}, {"frequency_cm-1": 866, "symmetry": "A1", "relative_intensity": null, "raman_active": true, "kinetic_energy": "O 78%, Be 21%", "motion": "stretches Be–O"}, {"frequency_cm-1": 911, "symmetry": "A1", "relative_intensity": null, "raman_active": true, "kinetic_energy": "Be 78%, O 22%", "motion": "stretches Be–O"}, {"frequency_cm-1": 921, "symmetry": "B2 (∥ c)", "relative_intensity": 98, "raman_active": true, "kinetic_energy": "Be 84%", "motion": "stretches Be–O"}, {"frequency_cm-1": 993, "symmetry": "E (⊥ c)", "relative_intensity": 36, "raman_active": true, "kinetic_energy": "O 52%, Be 47%", "motion": "stretches Be–O"}]}, "structure": {"cell": {"a": 7.332, "c": 4.75}, "sites": [["Er", "4e", 0.1578, 0.6578, 0.4939], ["Be", "4e", 0.3643, 0.8643, 0.0498], ["Ge", "2a", 0, 0, 0], ["O", "2c", 0, 0.5, 0.8104], ["O", "4e", 0.3577, 0.8577, 0.7177], ["O", "8f", 0.0822, 0.1706, 0.78]], "relaxed_in": "r²SCAN", "starting_structure": "a measured one from the Crystallography Open Database"}, "ground_state": {"method": "r²SCAN", "program": "our DFT code", "energy_above_hull_meV_per_atom": 0, "magnetic_order_without_4f_moments": "none"}, "notes_on_the_results": {"notes": ["The second strongest line, at 921 cm⁻¹, is 98% as strong as the strongest, so a small error could make them change places.", "The Born charges, as means over directions and each element's atoms, are 3.73 for Er, 1.79 for Be, 3.40 for Ge and −2.06 for O. A line's dipole needn't follow from the mean Born charges, since their principal values run from −2.40 to −1.67 for O."]}, "run_times": {"this_property": ["Our DFT code, r²SCAN DFPT Γ-point phonons, permittivity and Born charges with their ground state (24 atoms, 48 k-points): 7.0 min on 16 vCPUs (Intel Xeon)."]}}